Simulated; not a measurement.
{"series": "Single impacts of Ar on α-quartz SiO₂(0001) with 9.7 geminal silanols per nm², after 9.7 exchanges per nm² of OH for Cl, along the normal, aimed at a point 0.1 Å from the highest Si atom", "what_changes": "the impact's energy", "about": "These values are gathered from the members' own records, and the series may have further members that aren't given here. A pair of members is compared in the methods that have both. The methods disagree on it if two put it in opposite orders, each by more than any stated margin, and it's otherwise too close to tell if one is within that margin. Signs are counted likewise. A percentage is null where the mean size is within the margin. Agreement between methods doesn't show that they're right.", "quantities": [{"quantity": "the projectile's greatest depth beneath the host's highest atom, in Å", "methods_and_checks": ["Each value is from one trajectory of a neutral atom into a slab at rest, by Born–Oppenheimer dynamics in VASP in the functional that is named. It hasn't been checked against measurements."], "members": [{"member": "25 eV", "r²SCAN": -1.49}, {"member": "50 eV", "note": "Its own record lists a doubt.", "r²SCAN": -0.97}]}, {"quantity": "the greatest kinetic energy of any of the slab's atoms, in eV", "methods_and_checks": ["Each value is from one trajectory of a neutral atom into a slab at rest, by Born–Oppenheimer dynamics in VASP in the functional that is named. It hasn't been checked against measurements."], "members": [{"member": "25 eV", "r²SCAN": 7.98}, {"member": "50 eV", "note": "Its own record lists a doubt.", "r²SCAN": 12.0}]}, {"quantity": "the potential energy at the step with the greatest force on the projectile, in eV", "methods_and_checks": ["Single points in VASP on structures from one r²SCAN trajectory for each member, counted from the slab at rest and the projectile far away. All the methods share those structures, and what an impact leaves is partly chance, so their agreement doesn't make a jump between members a trend. No such energy has been checked against a measurement."], "members": [{"member": "25 eV", "r²SCAN": 7.67, "r²SCAN+rVV10": 7.55, "PBEsol": 7.05, "RPBE": 7.88}, {"member": "50 eV", "note": "Its own record lists a doubt.", "r²SCAN": 17.82, "r²SCAN+rVV10": 17.65, "PBEsol": 16.85, "RPBE": 18.4}], "agreement": {"margin": 0.2, "all methods": {"on_each_member's_sign": {"agree": 2, "disagree": 0}, "on_each_pair's_order": {"agree": 1, "disagree": 0}}, "r²SCAN+rVV10 against r²SCAN": {"on_each_member's_sign": {"agree": 2, "disagree": 0}, "on_each_pair's_order": {"agree": 1, "disagree": 0}, "mean_difference": -0.145, "mean_absolute_difference_as_percent_of_the_mean_size": 1.1, "mean_absolute_difference_in_changes_between_members_as_percent_of_their_mean_size": 0.5}, "PBEsol against r²SCAN": {"on_each_member's_sign": {"agree": 2, "disagree": 0}, "on_each_pair's_order": {"agree": 1, "disagree": 0}, "mean_difference": -0.795, "mean_absolute_difference_as_percent_of_the_mean_size": 6.2, "mean_absolute_difference_in_changes_between_members_as_percent_of_their_mean_size": 3.4}, "RPBE against r²SCAN": {"on_each_member's_sign": {"agree": 2, "disagree": 0}, "on_each_pair's_order": {"agree": 1, "disagree": 0}, "mean_difference": 0.395, "mean_absolute_difference_as_percent_of_the_mean_size": 3.1, "mean_absolute_difference_in_changes_between_members_as_percent_of_their_mean_size": 3.6}}}]}